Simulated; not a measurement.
{"formula": "WO3", "space_group": "P2_1/c", "property": "a dopant's or impurity's charge states, levels and formation energy", "of": {"defect": "Sr on W's site"}, "series": ["Guests on W's site in WO3 (P2_1/c)", "Sr on W's site in different crystals"], "results": {"r²SCAN": {"method": {"name": "r²SCAN supercell at one k-point, searched from several starting structures in PBEsol, corrected for its size, and set against HSE06's band edges, with the energies of the states that are stable or nearly so from a larger supercell of 160 atoms", "program": "VASP 6.6.1 for the supercells and the alignment of the band edges, and our DFT code for the host's permittivities, gap in HSE06 and competing phases, with our own scripts for the search, the relaxations and the size correction", "known_error": "As it's run here, against 16 measured levels of s and p elements on a site (12 in Si or Ge), this method was 0.09 eV off on average, or 7% of the gap (34% at worst), where guessing mid-gap is 31% off. That passed our mark. It gave no value for 2 more. The tests of the method as it's run here weren't blind: the calculation, and our rules for which values count, were refined after results on those cases had been seen, though nothing was fitted to them. Formation energies were checked only for 8 interstitial 3d metals in Si, and were 0.43 eV (16%) from measured ones on average, and mostly too low.", "formation_energies": "They are VASP's, all raised by 0.40 eV, which is our DFT code's difference from it on single points at a charge of 0, each with its own elements. That is because VASP's PAW files here are lighter. At a charge of +4 the shifted energy still lies about 0.21 eV above our DFT code's. The codes' difference can change with the guest's valence and bonds, so at another charge most of that shift may not apply."}, "values": {"host_band_gap_in_HSE06_eV": 3.1, "stable_charges": [4, 2, 0, -2, -4], "transition_levels": [{"charges": "+4/+2", "above_valence_band_eV": 0.86, "below_conduction_band_eV": 2.25}, {"charges": "+2/0", "above_valence_band_eV": 1.37, "below_conduction_band_eV": 1.74}, {"charges": "0/-2", "above_valence_band_eV": 1.58, "below_conduction_band_eV": 1.52}, {"charges": "-2/-4", "above_valence_band_eV": 1.96, "below_conduction_band_eV": 1.15}], "formation_energy_with_fermi_level_at_valence_band_top_eV": {"+4": 2.86, "+3": 3.84, "+2": 4.57, "+1": 6.46, "0": 7.31, "-1": 9.7, "-2": 10.46, "-3": 12.97, "-4": 14.38}, "formation_energy_with_fermi_level_in_mid_gap_eV": 7.31, "growth_for_these_energies": {"favours_the_defect": "most", "chemical_potentials_from_elements_at_0_K_eV": {"Sr": -6.95, "W": -5.96}, "in_equilibrium_with": ["O₂ gas at 1000 K and 1 bar", "solid SrWO₄ from the Materials Project"]}, "unpaired_electrons": {"+4": 2, "+2": 0, "0": 0, "-2": 0, "-4": 0}, "capture_of_a_carrier": {"charge_before": 4, "captures": "electron", "zero_phonon_line_eV": 2.13, "relaxation_energy_eV": 0.9, "mean_phonon_energy_meV": null, "huang_rhys_factor": null, "classical_barrier_to_nonradiative_capture_eV": null, "emission_peak_if_radiative_eV": 1.22, "emission_width_at_300_K_eV": 0.63}, "further_charges_may_be_stable": true}, "bader_charges": {"method": "Bader's partition of r²SCAN's density in our DFT code, on VASP's structures and spins, in units of e. They are usually much smaller than formal charges.", "by_the_cell's_charge": {"+4": {"guest": 1.75, "atom_that_it_replaces": 3.18, "nearest_neighbours": [{"element": "O", "count": 6, "mean_charge": -0.67, "in_the_perfect_crystal": -1.06}]}, "+2": {"guest": 1.71, "atom_that_it_replaces": 3.18, "nearest_neighbours": [{"element": "O", "count": 6, "mean_charge": -0.68, "in_the_perfect_crystal": -1.06}]}, "0": {"guest": 1.7, "atom_that_it_replaces": 3.18, "nearest_neighbours": [{"element": "O", "count": 6, "mean_charge": -0.86, "in_the_perfect_crystal": -1.06}]}, "−2": {"guest": 1.67, "atom_that_it_replaces": 3.18, "nearest_neighbours": [{"element": "O", "count": 6, "mean_charge": -0.95, "in_the_perfect_crystal": -1.06}]}, "−4": {"guest": 1.65, "atom_that_it_replaces": 3.18, "nearest_neighbours": [{"element": "O", "count": 6, "mean_charge": -1.04, "in_the_perfect_crystal": -1.06}]}}}, "second_code": {"method": "Our DFT code repeated the stable states in r²SCAN as single points on VASP's structures and spins, with its own PAW files and its own energies of the elements. It then searched each for a lower electronic state, with the spin free and the atoms held. The structures, the band edges, any change in a larger supercell and any hydrogen-like estimate are taken from the first calculation, so those aren't checked.", "levels_above_valence_band": {"(+4/+2)": {"VASP_eV": 0.86, "dft_eV": 0.93, "difference_as_percent_of_the_gap": 2.2}, "(+2/0)": {"VASP_eV": 1.37, "dft_eV": 1.4, "difference_as_percent_of_the_gap": 1.1}, "(0/−2)": {"VASP_eV": 1.58, "dft_eV": 1.61, "difference_as_percent_of_the_gap": 1.0}, "(−2/−4)": {"VASP_eV": 1.96, "dft_eV": 1.98, "difference_as_percent_of_the_gap": 0.6}}, "formation_energy_from_the_elements_in_mid_gap": {"VASP_eV": 5.92, "dft_eV": 6.32, "difference_as_percent": 6.8}, "search_by_charge": {"+4": "It found no state more than 0.05 eV lower.", "+2": "It found no state more than 0.05 eV lower.", "0": "It found no state more than 0.05 eV lower.", "−2": "It found no state more than 0.05 eV lower.", "−4": "It found no state more than 0.05 eV lower."}}}, "HSE06": {"method": {"name": "HSE06 supercell at one k-point, with the atoms relaxed from where r²SCAN left them after a search in PBEsol, and corrected for its size, with r²SCAN's changes of energy in a larger supercell of 160 atoms", "program": "Our DFT code, after the semilocal runs in VASP 6.6.1, with our own scripts for the search, the relaxations and the size correction", "known_error": "As it's run here, against 18 measured levels of s and p elements on a site (13 in Si or Ge), this method was 0.08 eV off on average, or 9% of the gap (36% at worst), and mostly too high, where guessing mid-gap is 32% off. That passed our mark. The tests of the method as it's run here weren't blind: the calculation, and our rules for which values count, were refined after results on those cases had been seen, though nothing was fitted to them."}, "values": {"host_band_gap_eV": 3.17, "stable_charges": [4, 2, 0, -2, -4], "transition_levels": [{"charges": "+4/+2", "above_valence_band_eV": 0.99, "below_conduction_band_eV": 2.17}, {"charges": "+2/0", "above_valence_band_eV": 1.42, "below_conduction_band_eV": 1.74}, {"charges": "0/-2", "above_valence_band_eV": 1.69, "below_conduction_band_eV": 1.47}, {"charges": "-2/-4", "above_valence_band_eV": 2.02, "below_conduction_band_eV": 1.14}], "further_charges_may_be_stable": true}}, "DD-RSH-CAM": {"method": {"name": "DD-RSH-CAM supercell at one k-point, with the atoms relaxed from where r²SCAN left them after a search in PBEsol, and corrected for its size, with r²SCAN's changes of energy in a larger supercell of 160 atoms", "program": "Our DFT code, after the semilocal runs in VASP 6.6.1, with our own scripts for the search, the relaxations and the size correction", "known_error": "As it's run here, against 16 measured levels of s and p elements on a site (13 in Si or Ge), this method was 0.10 eV off on average, or 10% of the gap (42% at worst), and mostly too high, where guessing mid-gap is 31% off. That passed our mark. It gave no value for 2 more. The tests of the method as it's run here weren't blind: the calculation, and our rules for which values count, were refined after results on those cases had been seen, though nothing was fitted to them."}, "values": {"host_band_gap_eV": 3.86, "stable_charges": [4, 2, 0, -2, -4], "further_charges_may_be_stable": true, "transition_levels": [{"charges": "+4/+2", "above_valence_band_eV": 1.69, "below_conduction_band_eV": 2.17}, {"charges": "+2/0", "above_valence_band_eV": 1.92, "below_conduction_band_eV": 1.94}, {"charges": "0/-2", "above_valence_band_eV": 2.3, "below_conduction_band_eV": 1.56}, {"charges": "-2/-4", "above_valence_band_eV": 2.59, "below_conduction_band_eV": 1.27}]}}}, "agreement": "The functionals r²SCAN, HSE06 and DD-RSH-CAM agree that this defect can turn positive (a donor level) or negative (an acceptor level), and that it is stable at a charge of +4, +2, 0, −2 and −4. A level counts here however deep it is, and needn't dope the crystal. Further charges may be stable in each. Of the levels that can be compared, (+4/+2) differs most: r²SCAN, HSE06 and DD-RSH-CAM put it 28%, 31% and 44% of the way up their gaps, and differ by 16% of the gap. These results aren't independent: the hybrids start from r²SCAN's structures and spins, or from each other's, and try no other charge, and r²SCAN takes HSE06's band edges.", "formation_energy_from_the_elements_in_mid_gap": {"about": "The guest comes from its element at 0 K, and any atom that it replaces returns to its own, so no compound limits their chemical potentials. The Fermi level is in the middle of HSE06's gap, and each method has its own lowest charge there. The elements have r²SCAN's structures and magnetic orders in each method, but for weak moments and moves worth under 0.05 eV, and any change that r²SCAN found in a larger supercell is added in each. Unless it's noted otherwise, the r²SCAN and rev-vdW-DF2 values are VASP's, shifted by our DFT code's difference from it on single points in r²SCAN. The HSE06 value comes from the same code and supercells as its levels, with no dispersion forces. The rev-vdW-DF2 value comes from single points in VASP on r²SCAN's structures and spins, at each charge within 0.5 eV of the lowest in r²SCAN. HSE06's and rev-vdW-DF2's formation energies haven't been checked against measurements. HSE06's value rests on elemental W, and a hybrid is poorly suited to a metal with partly filled d bands. The shift of VASP's values is 0.40 eV upwards.", "r²SCAN": {"program": "VASP, shifted towards our DFT code", "charge": 0, "energy_eV": 6.32}, "HSE06": {"program": "our DFT code", "charge": 0, "energy_eV": 6.04, "by_charge_with_fermi_level_at_valence_band_top_eV": {"+4": 1.21, "+2": 3.19, "0": 6.04, "−2": 9.42, "−4": 13.46}}, "rev-vdW-DF2": {"program": "VASP, shifted towards our DFT code", "charge": 0, "energy_eV": 5.97}, "agreement": {"on_the_sign": "they agree", "spread_eV": 0.35, "spread_as_percent_of_the_mean_size": 6}}, "explaining_quantities": {"about": "These are for the first supercell, and the charges that came out stable, except those whose energy is only an estimate. Each functional relaxes from the last one's structure, and stops once it's predicted to gain under 8 meV more (16 in r²SCAN, after its first step), so distances may be a few hundredths of an Å off its own minimum, or still the last one's. One k-point can split bonds that should be equal, by as much as 6% for a soft centre in a narrow gap, and so a splitting of that size doesn't show a real distortion. A guest's move off its site may be false too. Orbitals are Kohn–Sham ones at the supercell's one k-point, which misses the band edges, and count from that functional's own valence-band top with no correction for the cell's charge, so they aren't transition levels. The nearest atoms needn't all be bonded.", "host_band_edges_on_r²SCAN's_structure_with_the_mean_potentials_aligned": {"r²SCAN": {"valence_band_top_eV": 0.0, "conduction_band_bottom_eV": 2.1}, "HSE06": {"valence_band_top_eV": -0.67, "conduction_band_bottom_eV": 2.43}}, "host_static_permittivity_in_r²SCAN_principal_values": [10.3, 37.6, 60.6], "r²SCAN": {"moments_and_shares": "within VASP's atomic spheres", "nearest_atoms_of_the_replaced_atom_Å": {"O": [1.76, 1.81, 1.82, 1.99, 2.02, 2.18]}, "by_charge": {"+4": {"nearest_atoms_Å": {"O": [2.39, 2.44, 2.44, 2.48, 2.6, 2.71]}, "guest_off_its_site_Å": 0.43, "largest_move_of_a_host_atom_Å": 1.31, "the_cell's_moment_μB": 2, "moment_on_the_guest_μB": 0.0, "highest_filled_orbital": {"eV": 0.2, "percent_on_the_guest": 0}, "lowest_empty_orbital": {"eV": 1.16, "percent_on_the_guest": 1}}, "+2": {"nearest_atoms_Å": {"O": [2.33, 2.41, 2.41, 2.43, 2.5, 2.67]}, "guest_off_its_site_Å": 0.38, "largest_move_of_a_host_atom_Å": 2.03, "the_cell's_moment_μB": 0, "highest_filled_orbital": {"eV": 0.07, "percent_on_the_guest": 0}, "lowest_empty_orbital": {"eV": 2.37, "percent_on_the_guest": 0}}, "0": {"nearest_atoms_Å": {"O": [2.31, 2.35, 2.41, 2.41, 2.43, 2.49]}, "guest_off_its_site_Å": 0.34, "largest_move_of_a_host_atom_Å": 1.04, "the_cell's_moment_μB": 0, "highest_filled_orbital": {"eV": 0.17, "percent_on_the_guest": 1}, "lowest_empty_orbital": {"eV": 2.39, "percent_on_the_guest": 0}}, "-2": {"nearest_atoms_Å": {"O": [2.3, 2.32, 2.33, 2.34, 2.4, 2.61]}, "guest_off_its_site_Å": 0.36, "largest_move_of_a_host_atom_Å": 1.16, "the_cell's_moment_μB": 0, "highest_filled_orbital": {"eV": 0.15, "percent_on_the_guest": 0}, "lowest_empty_orbital": {"eV": 2.18, "percent_on_the_guest": 0}}, "-4": {"nearest_atoms_Å": {"O": [2.28, 2.3, 2.31, 2.32, 2.34, 2.46]}, "guest_off_its_site_Å": 0.16, "largest_move_of_a_host_atom_Å": 0.53, "the_cell's_moment_μB": 0, "highest_filled_orbital": {"eV": -0.05, "percent_on_the_guest": 1}, "lowest_empty_orbital": {"eV": 2.22, "percent_on_the_guest": 0}}}}, "HSE06": {"moments_and_shares": "Hirshfeld's and Voronoi's, in our DFT code", "nearest_atoms_of_the_replaced_atom_Å": {"O": [1.74, 1.8, 1.81, 1.98, 2.01, 2.18]}, "by_charge": {"+4": {"nearest_atoms_Å": {"O": [2.39, 2.43, 2.43, 2.47, 2.6, 2.7]}, "guest_off_its_site_Å": 0.41, "largest_move_of_a_host_atom_Å": 1.35, "the_cell's_moment_μB": 2, "moment_on_the_guest_μB": 0.01, "highest_filled_orbital": {"eV": 0.05, "percent_on_the_guest": 0}, "lowest_empty_orbital": {"eV": 2.79, "percent_on_the_guest": 1}}, "+2": {"nearest_atoms_Å": {"O": [2.32, 2.39, 2.41, 2.41, 2.48, 2.67]}, "guest_off_its_site_Å": 0.38, "largest_move_of_a_host_atom_Å": 2.03, "the_cell's_moment_μB": 0, "highest_filled_orbital": {"eV": 0.09, "percent_on_the_guest": 1}, "lowest_empty_orbital": {"eV": 3.39, "percent_on_the_guest": 0}}, "0": {"nearest_atoms_Å": {"O": [2.31, 2.35, 2.39, 2.4, 2.43, 2.48]}, "guest_off_its_site_Å": 0.32, "largest_move_of_a_host_atom_Å": 1.06, "the_cell's_moment_μB": 0, "highest_filled_orbital": {"eV": 0.07, "percent_on_the_guest": 1}, "lowest_empty_orbital": {"eV": 3.46, "percent_on_the_guest": 0}}, "-2": {"nearest_atoms_Å": {"O": [2.28, 2.3, 2.32, 2.33, 2.39, 2.6]}, "guest_off_its_site_Å": 0.36, "largest_move_of_a_host_atom_Å": 1.18, "the_cell's_moment_μB": 0, "highest_filled_orbital": {"eV": 0.12, "percent_on_the_guest": 0}, "lowest_empty_orbital": {"eV": 3.23, "percent_on_the_guest": 0}}, "-4": {"nearest_atoms_Å": {"O": [2.26, 2.29, 2.3, 2.31, 2.33, 2.44]}, "guest_off_its_site_Å": 0.16, "largest_move_of_a_host_atom_Å": 0.55, "the_cell's_moment_μB": 0, "highest_filled_orbital": {"eV": -0.12, "percent_on_the_guest": 0}, "lowest_empty_orbital": {"eV": 3.25, "percent_on_the_guest": 0}}}}, "DD-RSH-CAM": {"moments_and_shares": "Hirshfeld's and Voronoi's, in our DFT code", "nearest_atoms_of_the_replaced_atom_Å": {"O": [1.73, 1.79, 1.8, 1.97, 1.99]}, "by_charge": {"+4": {"nearest_atoms_Å": {"O": [2.37, 2.41, 2.42, 2.47, 2.62, 2.71]}, "guest_off_its_site_Å": 0.42, "largest_move_of_a_host_atom_Å": 1.41, "the_cell's_moment_μB": 2, "moment_on_the_guest_μB": 0.01, "highest_filled_orbital": {"eV": -0.18, "percent_on_the_guest": 0}, "lowest_empty_orbital": {"eV": 4.12, "percent_on_the_guest": 0}}, "+2": {"nearest_atoms_Å": {"O": [2.31, 2.38, 2.39, 2.4, 2.44, 2.69]}, "guest_off_its_site_Å": 0.36, "largest_move_of_a_host_atom_Å": 2.0, "the_cell's_moment_μB": 0, "highest_filled_orbital": {"eV": -0.05, "percent_on_the_guest": 1}, "lowest_empty_orbital": {"eV": 4.15, "percent_on_the_guest": 0}}, "0": {"nearest_atoms_Å": {"O": [2.31, 2.34, 2.37, 2.39, 2.42, 2.47]}, "guest_off_its_site_Å": 0.33, "largest_move_of_a_host_atom_Å": 1.1, "the_cell's_moment_μB": 0, "highest_filled_orbital": {"eV": -0.11, "percent_on_the_guest": 1}, "lowest_empty_orbital": {"eV": 4.22, "percent_on_the_guest": 0}}, "-2": {"nearest_atoms_Å": {"O": [2.27, 2.3, 2.3, 2.32, 2.38, 2.59]}, "guest_off_its_site_Å": 0.37, "largest_move_of_a_host_atom_Å": 1.22, "the_cell's_moment_μB": 0, "highest_filled_orbital": {"eV": 0.07, "percent_on_the_guest": 0}, "lowest_empty_orbital": {"eV": 3.98, "percent_on_the_guest": 0}}, "-4": {"nearest_atoms_Å": {"O": [2.25, 2.28, 2.28, 2.3, 2.32, 2.44]}, "guest_off_its_site_Å": 0.17, "largest_move_of_a_host_atom_Å": 0.61, "the_cell's_moment_μB": 0, "highest_filled_orbital": {"eV": -0.24, "percent_on_the_guest": 0}, "lowest_empty_orbital": {"eV": 4.01, "percent_on_the_guest": 0}}}}}, "structure": {"host": {"relaxed_in": "r²SCAN", "relaxed_by": "our DFT code", "cell": {"a": 5.285, "b": 5.195, "c": 7.74, "beta": 91.36}, "sites": [["W", "4e", 0.2458, 0.2352, 0.2141], ["O", "4e", 0.0393, 0.5369, 0.2825], ["O", "4e", 0.2482, 0.1853, 0.494], ["O", "4e", 0.469, 0.5314, 0.7175]], "starting_structure": "a calculated one from the Materials Project"}, "defect_in_r²SCAN": {"supercell_vectors_Å": [[0.0, -10.39, 0.0], [10.571, 0.0, 0.012], [5.093, -5.195, 7.743]], "the_16_nearest_atoms_from_the_guest_by_charge_Å": {"+4": [["O", -0.92, 2.11, 0.64], ["O", 1.75, 1.51, 0.78], ["O", -0.07, -0.14, 2.43], ["O", -2.39, -0.65, 0.07], ["O", 1.97, -1.46, -0.87], ["O", 0.54, 1.5, -2.19], ["O", -0.89, -3.0, 0.58], ["O", -0.95, -1.05, -3.02], ["W", -2.6, -2.46, 0.81], ["O", 1.67, -0.57, -3.38], ["W", -2.35, 3.0, 0.28], ["O", -2.28, 2.65, -1.61], ["W", 3.06, -2.27, 0.74], ["O", 2.79, -2.27, -1.55], ["O", 2.66, -1.69, 2.35], ["W", -0.08, 0.26, -3.93]], "+2": [["O", -0.78, 1.92, 1.06], ["O", 1.81, -1.53, -0.43], ["O", -2.21, -0.96, 0.02], ["O", 1.91, 1.23, 0.86], ["O", 0.36, -0.6, 2.39], ["O", 2.17, -0.6, -1.43], ["O", -0.7, -1.33, -2.94], ["O", -1.95, 2.28, -1.43], ["O", -0.68, -3.38, 0.66], ["O", 1.86, -1.21, -2.77], ["W", -2.25, 2.8, 0.85], ["O", -3.4, 1.29, 0.68], ["W", -2.37, -2.76, 0.8], ["W", 0.4, 0.0, -3.82], ["O", -3.63, -1.31, 0.05], ["W", 2.87, 2.67, 0.78]], "0": [["O", 1.79, -1.46, 0.08], ["O", -0.85, 1.98, 0.93], ["O", -2.25, -0.86, -0.03], ["O", 1.88, 1.24, 0.86], ["O", -0.26, 1.0, -2.2], ["O", 0.18, -0.44, 2.44], ["O", -0.66, -3.32, 0.62], ["O", -0.72, -1.41, -3.1], ["O", 1.87, -0.99, -2.94], ["W", -2.35, -2.69, 0.76], ["O", -2.27, 2.54, -1.37], ["O", -1.13, 1.14, -3.41], ["W", -2.35, 2.86, 0.83], ["O", -3.48, 1.34, 0.73], ["W", 0.6, 0.06, -3.76], ["O", -3.66, -1.25, 0.07]], "-2": [["O", -1.88, -1.32, 0.12], ["O", 1.21, -1.97, 0.16], ["O", 1.78, 1.01, 1.1], ["O", -1.22, 1.67, 1.09], ["O", -0.61, 0.81, -2.17], ["O", -0.06, -0.65, 2.53], ["O", 1.59, -1.21, -2.84], ["O", -0.96, -1.65, -2.97], ["O", 2.59, 2.07, -1.38], ["O", 1.08, 3.48, 0.34], ["O", -2.65, 2.21, -1.3], ["W", 0.31, -0.17, -3.67], ["W", 2.75, 2.44, 0.89], ["O", -1.47, 0.88, -3.39], ["W", -2.77, 2.45, 0.92], ["W", -2.55, -2.78, 0.84]], "-4": [["O", -1.9, -1.2, -0.39], ["O", 1.27, -1.87, -0.42], ["O", -1.09, 1.88, 0.76], ["O", 1.93, 1.06, 0.75], ["O", 0.08, 0.71, -2.23], ["O", 0.02, -0.61, 2.38], ["W", -2.47, -2.67, 0.41], ["O", -2.36, 2.22, -1.78], ["W", -2.67, 2.57, 0.45], ["O", 1.15, 3.57, -0.09], ["W", 2.61, -2.68, 0.41], ["O", -0.92, -3.67, 0.34], ["W", 2.8, 2.52, 0.45], ["O", -3.66, 1.03, 0.27], ["O", 2.63, 2.14, -1.79], ["O", -0.95, -1.48, -3.42]]}}}, "notes": {"on all the methods": ["Charges from +4 to −4 were calculated, in a supercell of 64 atoms whose images lie 10.4 Å apart. There, at one mean-value k-point, away from Γ, VASP relaxed 243 defect structures with PBEsol, and then, with r²SCAN, the best at each charge that the defect held. A relaxation stops, often at its first step in the second functional, once it is predicted to gain under 4 meV more in the first or 8 meV in the second (16 after its first step), and that gain is counted. One that runs out of steps may have up to 50 meV left. The size correction (after Kumagai and Oba) uses a static permittivity of 10 to 61 by axis. Of the structures in PBEsol, 108 began from random distortions, at charges of +4, +3, +2, +1, 0, −1, −2, −3 and −4, and 21 of these came to no usable end. Where PBEsol left other forms near the best there, the lowest few were relaxed in r²SCAN too. Last, 16 in PBEsol began from the best structure of a nearby charge. That stage, with its finds carried to nearby charges, lowered the first supercell's own state by 0.06 eV at +3. Since the first supercell's size can decide between close structures, ten more of them, at charges of +4, +3, +2, 0 and −2, were relaxed in r²SCAN in a larger one too. So were two that came of relaxing a winner's structure at a nearby charge in the first supercell, at charges of −1 and −3. For the charge 0 such a structure lies 0.32 eV (10% of HSE06's gap) below the earlier choice there, and 0.20 eV above it in the first supercell. It takes that one's place in both cells. For the charge −2 such a structure lies 0.48 eV (15% of HSE06's gap) below the earlier choice there, and about level with it in the first supercell. It takes that one's place in both cells. Of those, two gave no usable comparison. A structure that was replaced didn't go on to the hybrids, in which it could be the lower.", "At a charge of +4, +2, 0 and −2 at least one starting structure didn't settle, or moved atoms too far out for this cell, and is left out.", "This Sr has no valence electron left to give once the defect's charge is −4, so at −2, 0 and +2 the further holes are on the host's atoms.", "At a charge of +1 the larger supercell changed the energy by far more than is usual, so the two cells may have relaxed to different structures, and the energies and levels there are less sure.", "Only the nearest neighbours are listed, so longer bonds may be left out.", "Every value leaves out spin–orbit coupling, which in r²SCAN narrows the host's gap by 0.05 eV (2%).", "The host was relaxed with its symmetry kept. On a coarser k-mesh that both codes took, VASP's gap with the supercell's PAW files differs from our DFT code's in HSE06 by −0.182 eV (−5.9%), and in DD-RSH-CAM by −0.275 eV (−7.0%). The conduction-band bottom is set by our DFT code's gap, so depths below it from VASP's cells would change by as much against VASP's own.", "DD-RSH-CAM's share of exact exchange comes from the electronic permittivity in r²SCAN, and wasn't made self-consistent. Fitted to the screening in the random-phase approximation on r²SCAN's bands, its inverse range is 1.33 Å⁻¹.", "The search can still miss a lower structure. In 91 settled defects of a random sample, twelve further random starting structures at each charge that they held lowered the least energy at some Fermi level by over 0.1 eV in 11, in r²SCAN's first supercell. The median of those falls was 0.4 eV (17% of the gap), and the largest 1.9 eV. Counting unstable charges too, 27 of 424 states fell by over 0.1 eV. This record's values include no such further random structures.", "At a charge of +3, the stage with random starts replaced the search's earlier state, for a gain of under 0.5 eV. That earlier state may not have gone on to any larger supercell or hybrid, where it could be the lower. ", "To scale any error here, 0.1 eV is 3.2% of this crystal's gap in HSE06. The tests and other runs of ours that the methods' notes cite mostly used earlier builds of the programs."], "on r²SCAN": ["Aligned by the mean electrostatic potential, HSE06's valence-band top lies 0.67 eV below r²SCAN's, and its conduction-band bottom 0.33 eV above r²SCAN's, whose gap is 2.10 eV with the supercell's settings. Unless it is said below, a deep level stays put while those edges move, so its depth changes by that edge's shift.", "With r²SCAN, VASP also relaxed the states that are stable or nearly so in a larger supercell, of 160 atoms whose images lie 13.9 Å apart, and corrected them likewise. That changed their energies by +0.56 eV at +4, +0.36 eV at +3, +0.46 eV at +2, +0.89 eV at +1, +0.14 eV at 0, −0.15 eV at −2, +0.08 eV at −3 and +0.08 eV at −4. One more state was run in that cell, but at a charge of −1, not every run there finished and came to rest, so its energy is less sure. The results include those changes, while the structures and the relaxation that follows a capture are the first cell's. Any other charge takes the change of the nearest one that was repeated, or of that one's earlier structure where the larger cell chose another. Counting from the valence-band top, and with the structures that the larger cell chose, the first cell alone gave (+4/+2) at 0.91 eV; (+2/+1) at 1.45 eV; (+1/0) at 1.60 eV; (0/−2) at 1.73 eV; (−2/−4) at 1.84 eV. A still larger cell might move (+2/0), (0/−2), (−2/−4) and the formation energy by up to as much again, either way.", "The level (+4/+2) takes more than one electron at once (negative U), and there the charge +3 lies 0.12 eV higher. The level (+2/0) takes more than one electron at once (negative U), and there the charge +1 lies 0.52 eV higher. The level (0/−2) takes more than one electron at once (negative U), and there the charge −1 lies 0.81 eV higher. The level (−2/−4) takes more than one electron at once (negative U), and there the charge −3 lies 0.54 eV higher.", "At a charge of −4, it has 6 O at 2.28 to 2.46 Å, where W had 6 O at 1.75 to 2.18 Å. At a charge of −2, it has 6 O at 2.30 to 2.61 Å, where W had 6 O at 1.75 to 2.18 Å, and lies 0.4 Å off the site, and one O atom has moved 1.2 Å away from the defect's site, and two O have formed a bond of 1.49 Å. At a charge of 0, it has 6 O at 2.31 to 2.49 Å, where W had 6 O at 1.75 to 2.18 Å, and lies 0.3 Å off the site, and 2 O atoms have moved 1.0 Å away from the defect's site, and two O have formed a bond of 1.47 Å. At a charge of +2, it has 6 O at 2.33 to 2.67 Å, where W had 6 O at 1.75 to 2.18 Å, and lies 0.4 Å off the site, and one O atom has moved 2.0 Å off its site, and two O have formed a bond of 1.42 Å. At a charge of +4, with two unpaired electrons and 88% of the atoms' spin on four O, it has 6 O at 2.39 to 2.71 Å, where W had 6 O at 1.75 to 2.18 Å, and lies 0.4 Å off the site, and 2 O atoms have moved 1.0 to 1.3 Å away from the defect's site, and two O have formed a bond of 1.34 Å.", "At a charge of +4 the defect can capture an electron from the conduction-band bottom, which frees 2.13 eV. The atoms then rearrange, by 11.9 amu^½ Å in mass-weighted distance, and give 0.90 eV to phonons, so the emission peaks at 1.22 eV. Of that relaxation, 0.23 eV is the correction for the cell's size, mostly for the ions' polarisation beyond it. The motion and its forces are only those within the cell. An atom moves by 1.5 Å or more, even to the nearest copy of the final structure. Any error in HSE06's gap passes into these energies. This capture is at the level (+4/+3), 0.98 eV above the valence-band top and 2.13 eV below the conduction-band bottom. That isn't among the levels above, since the state at a charge of +3 misses being stable by 0.12 eV where it comes nearest. In that state, with one unpaired electron and 88% of the atoms' spin on two O, it has 6 O at 2.40 to 2.59 Å, where W had 6 O at 1.75 to 2.18 Å, and lies 0.5 Å off the site, and 3 O atoms have moved 1.0 to 1.3 Å off their sites, and two O have formed a bond of 1.32 Å. One pair of parabolas doesn't describe so long a move, so the phonons' energy, the Huang–Rhys factor and the barrier can't be trusted. In our tests of an earlier version of this method in GaN, emission peaks were 0.15 to 0.9 eV too low, or 4 to 26% of its gap.", "O₂ is taken as no richer than at 1000 K and 1 bar, and all else is at 0 K.", "The supercell's shape and volume were held, and the strain around this Sr reaches its images, so the formation energies may be too high or too low.", "In such a compound of W, HSE06's gap may be too wide as well as too narrow, and the levels' depths err with it. The edges' error also passes into the formation energies of charged states, and of those with a shallow or localised carrier.", "The search didn't go past a charge of +4, at which two O are bonded to each other. Such a state can often take a further hole, so a higher charge may be stable.", "At a charge of +4 or +2, some of the holes are in a bond between the host's own O atoms. In r²SCAN the lowest such bond that we found in the perfect crystal, calculated likewise, has its own level (+2/0) 0.55 eV above the valence-band top. To move two of the defect's holes into one far away would cost 1.63 eV at +2. The perfect crystal wasn't tried with several such bonds, which may attract each other, so a level at which a second one forms may still be the host's.", "The chemical potentials rest on energies at 0 K in r²SCAN, by our DFT code, of the elements, the host and any competing phases, each relaxed within its symmetry and searched for lower magnetic states in small cells. Those phases were picked from lists of known and predicted crystals by earlier calculations and learned potentials' estimates, so one may have been missed. Unmeasured cells that seem to be only the host with a little of the guest weren't counted.", "Between the charges +4 and +2 this Sr's Bader charge changes by only 0.04 e, so the carriers that make that difference probably lie mostly on the host's atoms.", "Between the charges +2 and 0 this Sr's Bader charge changes by only 0.01 e, so the carriers that make that difference probably lie mostly on the host's atoms.", "Between the charges 0 and −2 this Sr's Bader charge changes by only 0.03 e, so the carriers that make that difference probably lie mostly on the host's atoms.", "Between the charges −2 and −4 this Sr's Bader charge changes by only 0.02 e, so the carriers that make that difference probably lie mostly on the host's atoms."], "on HSE06": ["Our DFT code then relaxed the perfect cell and nine of the defect's structures in HSE06, on the same lattice. The perfect cell's atoms moved by up to 0.07 Å, which gained 0.30 eV, and the defect's structures were given the same moves beforehand. The valence-band top and the gap of 3.17 eV are HSE06's by our DFT code for the crystal's own cell, whose atoms were relaxed likewise, but on a k-mesh and with its symmetry kept. That widened the gap by 0.06 eV.", "At each structure's end our DFT code searched for a lower electronic state, with the net spin free. The atoms were held in that search, so it can miss a state that is lower only once they have moved. For the states that count it found none more than 0.03 eV lower.", "With r²SCAN, VASP also relaxed the states that are stable or nearly so in a larger supercell, of 160 atoms whose images lie 13.9 Å apart, and corrected them likewise. That changed their energies by +0.56 eV at +4, +0.36 eV at +3, +0.46 eV at +2, +0.89 eV at +1, +0.14 eV at 0, −0.15 eV at −2, +0.08 eV at −3 and +0.08 eV at −4. One more state was run in that cell, but at a charge of −1, not every run there finished and came to rest, so its energy is less sure. HSE06 wasn't run in that cell, and its energies at those charges are given the same changes. A still larger cell might move a level by up to as much again, either way. Any other charge takes the change of the nearest one that was repeated, or of that one's earlier structure where the larger cell chose another.", "As the Fermi level rises through the gap, the defect's charge goes from +4 to +2, then 0, then −2, then −4. (+4/+2) lies 0.99 eV above the valence-band top and 2.17 eV below the conduction-band bottom. It takes more than one electron at once (negative U), and there the charge +3 lies 0.10 eV higher. (+2/0) lies 1.42 eV above the valence-band top and 1.74 eV below the conduction-band bottom. It takes more than one electron at once (negative U), and there the charge +1 lies 0.55 eV higher. (0/−2) lies 1.69 eV above the valence-band top and 1.47 eV below the conduction-band bottom. It takes more than one electron at once (negative U), and there the charge −1 lies 0.91 eV higher. (−2/−4) lies 2.02 eV above the valence-band top and 1.14 eV below the conduction-band bottom. It takes more than one electron at once (negative U), and there the charge −3 lies 0.68 eV higher.", "Counting from the valence-band top, the study from r²SCAN's energies, in HSE06's gap of 3.10 eV on r²SCAN's structure, has (+4/+2) at 0.86 eV; (+2/0) at 1.37 eV; (0/−2) at 1.58 eV; (−2/−4) at 1.96 eV.", "At a charge of −4, it has 6 O at 2.26 to 2.44 Å, where W had 6 O at 1.74 to 2.18 Å. At a charge of −2, it has 6 O at 2.28 to 2.60 Å, where W had 6 O at 1.74 to 2.18 Å, and lies 0.4 Å off the site, and one O atom has moved 1.2 Å away from the defect's site, and two O have formed a bond of 1.45 Å. At a charge of 0, it has 6 O at 2.31 to 2.48 Å, where W had 6 O at 1.74 to 2.18 Å, and lies 0.3 Å off the site, and 2 O atoms have moved 1.1 Å away from the defect's site, and two O have formed a bond of 1.44 Å. At a charge of +2, it has 6 O at 2.32 to 2.67 Å, where W had 6 O at 1.74 to 2.18 Å, and lies 0.4 Å off the site, and one O atom has moved 2.0 Å off its site, and two O have formed a bond of 1.37 Å. At a charge of +4, with two unpaired electrons and 94% of the atoms' spin on four O, it has 6 O at 2.39 to 2.70 Å, where W had 6 O at 1.74 to 2.18 Å, and lies 0.4 Å off the site, and one O atom has moved 1.4 Å away from the defect's site, and two O have formed a bond of 1.30 Å.", "The defect's own relaxation in HSE06 gained 0.16 eV at +4, 0.15 eV at +3, 0.22 eV at +2, 0.35 eV at +1, 0.07 eV at 0, 0.11 eV at −1, 0.05 eV at −2, 0.14 eV at −3 and 0.07 eV at −4.", "The following capture's numbers are only for information, and aren't settled, since one of its two states isn't counted as stable. At a charge of +4 the defect can capture an electron from the conduction-band bottom, which frees 2.07 eV. The atoms then rearrange, by 12.1 amu^½ Å in mass-weighted distance, and give 1.38 eV to phonons, so the emission peaks at 0.69 eV. Of that relaxation, 0.20 eV is the correction for the cell's size, mostly for the ions' polarisation beyond it. The motion and its forces are only those within the cell. An atom moves by 1.5 Å or more, even to the nearest copy of the final structure. By the forces that set off that motion, the phonons' mean energy is 62 meV, and so the Huang–Rhys factor is 22. That makes the band 0.69 eV wide at half its height in the cold, and 0.75 eV at 300 K. The two states' parabolas cross 0.09 eV up, which is the classical barrier to capture without light. Any error in HSE06's gap passes into these energies. This capture is at the level (+4/+3), 1.10 eV above the valence-band top and 2.07 eV below the conduction-band bottom. That isn't among the levels above, since the state at a charge of +3 misses being stable by 0.10 eV where it comes nearest. In that state, with one unpaired electron and 93% of the atoms' spin on two O, it has 6 O at 2.39 to 2.60 Å, where W had 6 O at 1.74 to 2.18 Å, and lies 0.4 Å off the site, and 3 O atoms have moved 1.0 to 1.3 Å off their sites, and two O have formed a bond of 1.29 Å.", "In such a compound of W, HSE06's gap may be too wide as well as too narrow, and the levels' depths err with it.", "The search didn't go past a charge of +4, at which two O are bonded to each other. Such a state can often take a further hole, so a higher charge may be stable.", "The search can miss holes that are trapped on separate anions, and the hybrid was given a further start for them only where its notes say so, on one choice of atoms. So a state with several holes may lie lower than any here, by some tenths of an eV or more, which would move or add levels on the valence band's side.", "At a charge of +4 or +2, some of the holes are in a bond between the host's own O atoms. In HSE06 the lowest such bond that we found in the perfect crystal, calculated likewise, has its own level (+2/0) 0.67 eV above the valence-band top. To move two of the defect's holes into one far away would cost 1.52 eV at +2. The perfect crystal wasn't tried with several such bonds, which may attract each other, so a level at which a second one forms may still be the host's."], "on DD-RSH-CAM": ["Our DFT code then relaxed the perfect cell and nine of the defect's structures in DD-RSH-CAM, on the same lattice. The perfect cell's atoms moved by up to 0.16 Å, which gained 1.24 eV, and the defect's structures were given the same moves beforehand. The valence-band top and the gap of 3.86 eV are DD-RSH-CAM's by our DFT code for the crystal's own cell, whose atoms were relaxed likewise, but on a k-mesh and with its symmetry kept. That narrowed the gap by 0.04 eV. DD-RSH-CAM's share of exact exchange falls from 100% at short range to 19% at long range, which is the inverse of the crystal's electronic permittivity, and is half way between at 0.4 Å. Where a band edge is made of d levels whose shell isn't full, DD-RSH-CAM's gap can be far too wide: by 1 to 3 eV in the monoxides from MnO to NiO (Liu et al., 2020, J. Phys.: Condens. Matter 32, 015502). In our tests it is 0.7 eV too wide in TiO₂, whose shell is empty, and in LiCoO₂, whose cobalt has no moment, it is 6.5 eV where HSE06 gives 4.2.", "At each structure's end our DFT code searched for a lower electronic state, with the net spin free. The atoms were held in that search, so it can miss a state that is lower only once they have moved. For the states that count it found none more than 0.03 eV lower.", "With r²SCAN, VASP also relaxed the states that are stable or nearly so in a larger supercell, of 160 atoms whose images lie 13.9 Å apart, and corrected them likewise. That changed their energies by +0.56 eV at +4, +0.36 eV at +3, +0.46 eV at +2, +0.89 eV at +1, +0.14 eV at 0, −0.15 eV at −2, +0.08 eV at −3 and +0.08 eV at −4. One more state was run in that cell, but at a charge of −1, not every run there finished and came to rest, so its energy is less sure. DD-RSH-CAM wasn't run in that cell, and its energies at those charges are given the same changes. A still larger cell might move a level by up to as much again, either way. Any other charge takes the change of the nearest one that was repeated, or of that one's earlier structure where the larger cell chose another.", "As the Fermi level rises through the gap, the defect's charge goes from +4 to +2, then 0, then −2, then −4. (+4/+2) lies 1.69 eV above the valence-band top and 2.17 eV below the conduction-band bottom. It takes more than one electron at once, but there the charge +3 lies 0.01 eV higher, so near that a negative U isn't shown. (+2/0) lies 1.92 eV above the valence-band top and 1.94 eV below the conduction-band bottom. It takes more than one electron at once (negative U), and there the charge +1 lies 0.54 eV higher. (0/−2) lies 2.30 eV above the valence-band top and 1.56 eV below the conduction-band bottom. It takes more than one electron at once (negative U), and there the charge −1 lies 0.89 eV higher. (−2/−4) lies 2.59 eV above the valence-band top and 1.27 eV below the conduction-band bottom. It takes more than one electron at once (negative U), and there the charge −3 lies 0.60 eV higher.", "Counting from the valence-band top, the study from r²SCAN's energies, in HSE06's gap of 3.1 eV, has (+4/+2) at 0.86 eV; (+2/0) at 1.37 eV; (0/−2) at 1.58 eV; (−2/−4) at 1.96 eV. That puts (+4/+2) 2.25 eV, (+2/0) 1.74 eV, (0/−2) 1.53 eV and (−2/−4) 1.15 eV below HSE06's conduction-band bottom.", "At a charge of −4, it has 6 O at 2.25 to 2.44 Å, where W had 6 O at 1.72 to 2.18 Å. At a charge of −2, it has 6 O at 2.27 to 2.59 Å, where W had 6 O at 1.72 to 2.18 Å, and lies 0.4 Å off the site, and one O atom has moved 1.2 Å away from the defect's site, and two O have formed a bond of 1.42 Å. At a charge of 0, it has 6 O at 2.31 to 2.47 Å, where W had 6 O at 1.72 to 2.18 Å, and lies 0.3 Å off the site, and 2 O atoms have moved 1.1 Å away from the defect's site, and two O have formed a bond of 1.42 Å. At a charge of +2, it has 6 O at 2.31 to 2.69 Å, where W had 6 O at 1.72 to 2.18 Å, and lies 0.4 Å off the site, and one O atom has moved 2.0 Å off its site, and two O have formed a bond of 1.35 Å. At a charge of +4, with two unpaired electrons and 95% of the atoms' spin on four O, it has 6 O at 2.37 to 2.71 Å, where W had 6 O at 1.72 to 2.18 Å, and lies 0.4 Å off the site, and 2 O atoms have moved 1.1 to 1.4 Å away from the defect's site, and two O have formed a bond of 1.28 Å.", "The defect's own relaxation in DD-RSH-CAM gained 0.61 eV at +4, 0.59 eV at +3, 0.81 eV at +2, 1.22 eV at +1, 0.32 eV at 0, 0.47 eV at −1, 0.24 eV at −2, 0.45 eV at −3 and 0.34 eV at −4.", "The following capture's numbers are only for information, and aren't settled, since one of its two states isn't counted as stable. At a charge of +4 the defect can capture an electron from the conduction-band bottom, which frees 2.16 eV. The atoms then rearrange, by 12.0 amu^½ Å in mass-weighted distance, and give 1.68 eV to phonons, so the emission peaks at 0.49 eV. Of that relaxation, 0.20 eV is the correction for the cell's size, mostly for the ions' polarisation beyond it. The motion and its forces are only those within the cell. An atom moves by 1.5 Å or more, even to the nearest copy of the final structure. By the forces that set off that motion, the phonons' mean energy is 86 meV, and so the Huang–Rhys factor is 19. That makes the band 0.90 eV wide at half its height in the cold, and 0.93 eV at 300 K. The two states' parabolas cross 0.04 eV up, which is the classical barrier to capture without light. Any error in DD-RSH-CAM's gap passes into these energies. This capture is at the level (+4/+3), 1.70 eV above the valence-band top and 2.16 eV below the conduction-band bottom. That isn't among the levels above, since the state at a charge of +3 misses being stable by 0.01 eV where it comes nearest. In that state, with one unpaired electron and 94% of the atoms' spin on two O, it has 6 O at 2.38 to 2.62 Å, where W had 6 O at 1.72 to 2.18 Å, and lies 0.4 Å off the site, and 3 O atoms have moved 1.1 to 1.4 Å away from the defect's site, and two O have formed a bond of 1.27 Å.", "The search can miss holes that are trapped on separate anions, and the hybrid was given a further start for them only where its notes say so, on one choice of atoms. So a state with several holes may lie lower than any here, by some tenths of an eV or more, which would move or add levels on the valence band's side.", "At a charge of +4 or +2, some of the holes are in a bond between the host's own O atoms. In DD-RSH-CAM the lowest such bond that we found in the perfect crystal, calculated likewise, has its own level (+2/0) 1.24 eV above the valence-band top. To move two of the defect's holes into one far away would cost 1.37 eV at +2. The perfect crystal wasn't tried with several such bonds, which may attract each other, so a level at which a second one forms may still be the host's."]}, "run_times": ["HSE06 single point, with a search for lower states, in our DFT code, 2 runs (64 atoms): 390 to 472 s each on 8 vCPUs (AMD EPYC).", "HSE06 relaxation, with a search for lower states, in our DFT code, 10 runs (64 atoms): 168 to 1,410 s each on 8 vCPUs (AMD EPYC, Intel Xeon).", "HSE06 band edges of the host in our DFT code (16 atoms): 20 s on 16 vCPUs (AMD EPYC).", "HSE06 relaxation of the host's own cell in our DFT code (16 atoms): 77 s on 8 vCPUs (AMD EPYC).", "HSE06 band edges of the host in our DFT code (16 atoms): 58 s on 8 vCPUs (Intel Xeon).", "DD-RSH-CAM single point, with a search for lower states, in our DFT code, 2 runs (64 atoms): 540 to 593 s each on 8 vCPUs (AMD EPYC).", "DD-RSH-CAM relaxation, with a search for lower states, in our DFT code, 11 runs (64 atoms): 377 to 3,583 s each on 8 vCPUs (AMD EPYC, Intel Xeon).", "DD-RSH-CAM band edges of the host in our DFT code (16 atoms): 30 s on 16 vCPUs (AMD EPYC).", "DD-RSH-CAM relaxation of the host's own cell in our DFT code (16 atoms): 395 s on 8 vCPUs (Intel Xeon).", "DD-RSH-CAM band edges of the host in our DFT code (16 atoms): 154 s on 8 vCPUs (Intel Xeon).", "HSE06 single point of a reference in our DFT code, 2 runs (1 atoms): 17 to 19 s each on 8 vCPUs (AMD EPYC).", "r²SCAN single point, with a search for lower states, in our DFT code, 6 runs (64 atoms): 33 to 102 s each on 8 vCPUs (AMD EPYC, Intel Xeon).", "r²SCAN single point of a reference in our DFT code, 2 runs (1 atoms): 3 to 4 s each on 8 vCPUs (AMD EPYC)."]}